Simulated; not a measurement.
{"formula": "Cs2SiP2", "space_group": "Ibam", "property": "quasiparticle band gap", "method": {"name": "G₀W₀ from r²SCAN, without phonons or spin–orbit coupling, but for the values that name the coupling", "program": "dft", "known_error": "In our tests on 44 semiconductors without heavy atoms, none an oxide, G₀W₀ from r²SCAN missed the measured band gap by 0.15 eV on average, and was more often too wide."}, "notes": ["For the gap with spin–orbit coupling, each band edge is moved as the coupling moves it in r²SCAN.", "Excitons absorb light below this gap: by some tens of meV in a covalent semiconductor, by up to several tenths of an eV in an oxide, and by 1 to 4 eV where molecular ions or separate groups, such as NO₂⁻ or VO₄³⁻, hold them.", "The DFT code gives the quasiparticle levels, and our own scripts extrapolate them in plane waves and k-points and interpolate them onto a denser mesh of k-points.", "Coordinates of k are in the reciprocal axes of the conventional cell."], "caution": "Some of these results are doubtful; see the notes after them.", "structure": {"cell": {"a": 7.413, "b": 14.144, "c": 6.171}, "sites": [["Cs", "8j", 0.1624, 0.351, 0], ["Si", "4a", 0, 0, 0.25], ["P", "8j", 0.153, 0.0874, 0]], "relaxed_in": "r²SCAN+rVV10", "starting_structure": "a measured one from the Crystallography Open Database"}, "values": {"band_gap_eV": 2.56, "gap_type": "indirect", "valence_top_at": "zone-boundary point k = (0, 1, 0)", "conduction_bottom_at": "near k = (0.33, 0, 0.38)", "least_direct_gap_eV": 2.83, "least_direct_gap_at": "zone-boundary point k = (0, 1, 0)", "numerical_error_eV": 0.06, "quasiparticle_weight_at_valence_top": 0.76, "quasiparticle_weight_at_conduction_bottom": 0.79, "gap_between_the_same_states_in_r²SCAN_eV": 1.61, "gap_between_the_same_states_with_bare_exchange_eV": 7.3, "band_gap_with_spin_orbit_eV": 2.56, "least_direct_gap_with_spin_orbit_eV": 2.83}, "ground_state": {"method": "r²SCAN+rVV10", "program": "dft", "energy_above_hull_meV_per_atom": 0, "band_gap_eV": 1.57, "magnetic_order": "none"}, "notes_on_the_results": {"notes": ["Those differ slightly, which adds to the error of any difference between the runs, and can by itself fail a check.", "G₀W₀ starts from r²SCAN without rVV10, whose gap on this structure is 1.61 eV.", "On 32 k-points, with the screening and the empty bands cut off at 100 eV, G₀W₀'s gap is an unconverged 2.48 eV. Extrapolating the mesh, from 12 and 32 points, changes that by 0.00 eV. Extrapolating the basis, by runs with harder PAW files and cutoffs of up to 260 eV on a coarser mesh, and by a remainder that is fitted to higher cutoffs in small cells, changes it by +0.08 eV. An edge lies between the mesh's points, where the correction is interpolated. The numerical error is about ±0.06 eV, mostly from the basis.", "Spin–orbit coupling changes r²SCAN's gap by under 0.02 eV."]}, "run_times": {"this_property": ["G₀W₀@r²SCAN quasiparticle energies with their ground state, 2 runs (10 atoms, 767 bands, 100 eV screening cutoff): 30 s (4 k-points) and 59 s (12 k-points) on 4 vCPUs (Intel Xeon).", "G₀W₀@r²SCAN quasiparticle energies with their ground state (10 atoms, 32 k-points, 767 bands, 100 eV screening cutoff): 19 s on 16 vCPUs (AMD EPYC).", "G₀W₀@r²SCAN quasiparticle energies with their ground state (10 atoms, 4 k-points, 822 bands, 105 eV screening cutoff): 4.0 min on 4 vCPUs (Intel Xeon).", "G₀W₀@r²SCAN quasiparticle energies with their ground state, 2 runs (10 atoms, 4 k-points): 4.6 min (1,589 bands, 165 eV screening cutoff) and 15 min (3,112 bands, 260 eV screening cutoff) on 16 vCPUs (Intel Xeon).", "r²SCAN+rVV10 single point with band energies, 2 runs (10 atoms, 32 k-points): 11 s (bands at 2 k-points) and 17 s (bands at 7 k-points) on 4 vCPUs (Intel Xeon).", "r²SCAN single point, 2 runs (10 atoms): 7 s (32 k-points) and 10 s (135 k-points) on 4 vCPUs (AMD EPYC).", "r²SCAN single point with band energies, 3 runs (10 atoms, 32 k-points): from 10 s (bands at 23 k-points) to 19 s (bands at 49 k-points) on 4 vCPUs (AMD EPYC), summing to 43 s.", "r²SCAN+SOC single point with band energies (10 atoms, 32 k-points, with a search for the band edges over many further k-points): 8 s on 16 vCPUs (AMD EPYC).", "r²SCAN single point with band energies (10 atoms, 32 k-points, bands at 1 k-point): 9 s on 4 vCPUs (Intel Xeon).", "Together these used 5.9 vCPU-hours."]}}